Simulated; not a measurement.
{"formula": "Fe3PdAs8", "space_group": "P2/m", "property": "plasma frequency and Fermi velocity", "method": {"name": "r²SCAN", "program": "The DFT code and BoltzTraP2 26.3.1", "known_error": "In our tests on 28 metals, its plasma frequencies missed the measured ones by 13% in the median and were mostly too high, most of all in the magnets Fe and FeSn, at 1.7 and 2.6 times the measured."}, "notes": ["BoltzTraP2 interpolated the bands from 759 irreducible k-points. The sums over the Fermi surface are at 300 K, without spin–orbit coupling. The plasma frequency is Drude's, unscreened. All electrons are taken to have one mean free path λ, which isn't calculated. Correlations that make electrons heavier are left out.", "These are the figures of the magnetic order that is given, and can change much with that order.", "The remaining notes are on the crystal's structure and ground state.", "r²SCAN puts the magnetic metals Cr, Fe and Co too low in energy beside many of their compounds, so one that has been made can seem unstable, most of all where that element is among its competing phases.", "r²SCAN can give a metal moments that are too large, or that the real one lacks, and can choose the wrong order."], "structure": {"cell": {"a": 5.251, "b": 3.048, "c": 12.075, "beta": 90.11}, "sites": [["Fe", "1a", 0, 0, 0], ["Fe", "2n", 0.497, 0.5, 0.7522], ["Pd", "1c", 0, 0, 0.5], ["As", "2m", 0.1827, 0, 0.6935], ["As", "2m", 0.1905, 0, 0.1802], ["As", "2n", 0.3181, 0.5, 0.9329], ["As", "2n", 0.3396, 0.5, 0.4258]], "relaxed_in": "r²SCAN", "starting_structure": "a calculated one, made by putting other elements into a structure from the Materials Project or the Crystallography Open Database and relaxing it with the learned potential PET-OMat"}, "values": {"plasma_frequency_eV": 2.49, "rms_fermi_velocity_1e5_m_per_s": 4.19, "resistivity_times_mean_free_path_1e-16_ohm_m2": 34.8, "lowest_plasma_frequency_eV": 1.25, "highest_plasma_frequency_eV": 3.88, "resistivity_times_mean_free_path_along_best_axis_1e-16_ohm_m2": 14.4, "resistivity_times_mean_free_path_along_worst_axis_1e-16_ohm_m2": 149, "spin_polarisation_of_current_percent": 24}, "ground_state": {"method": "r²SCAN", "program": "dft", "energy_above_hull_meV_per_atom": 8, "magnetic_order": "ferrimagnetic", "kind_of_order_is_decided_in_this_method": false}, "notes_on_the_results": {"notes": ["The plasma frequency is 3.88 eV along b, 1.41 at 32° from [10−1] and 1.25 at 11° from [101], with a root mean square of 2.49.", "The resistivity times λ is 14.4 × 10⁻¹⁶ Ω m² along b, 99.2 at 15° from a and 149 at 15° from the normal to the ab plane, with a harmonic mean of 34.8.", "The mean plasma frequency is 1.96 eV for the majority spin and 1.54 eV for the minority spin, which add in squares. In these sums the two spins have 0.16 and 0.06 states per eV and atom, with root-mean-square velocities of 3.84 and 5.03 × 10⁵ m/s. With one relaxation time, the current's spin polarisation is 24%, in favour of the majority spin."]}, "run_times": {"this_property": ["r²SCAN single point with band energies, 6 runs (12 atoms, 448 k-points, spin-polarised): from 36 s (bands at 110 k-points) to 67 s (bands at 320 k-points) on 16 vCPUs (AMD EPYC), summing to 5.5 min.", "BoltzTraP2, band interpolation and Boltzmann transport, 3 runs (12 atoms): from 4 s (15 bands, 110 irreducible k-points) to 6 s (14 bands, 759 irreducible k-points) on 4 vCPUs (AMD EPYC), summing to 15 s.", "Together these used 90 vCPU-minutes."]}}